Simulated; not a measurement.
{"formula": "BiMnSbO6", "space_group": "P-31c", "property": "band gap", "method": {"name": "HSE06, without phonons or spin–orbit coupling, but for the values that name the coupling", "program": "dft", "known_error": "In our tests on 44 magnetic insulators of 3d metals, HSE06 missed the measured gap, mostly an edge of absorption, by 0.7 eV on average, and was usually too wide."}, "notes": ["Whether the gap is direct is judged in the zone of the magnetic cell, which is twice as large as the crystal's primitive cell and folds its bands.", "That is with the moments along c, and is only an estimate, since a magnet's band edges may be other states in the two methods.", "The remaining notes are on the crystal's structure and ground state.", "r²SCAN+U can choose the wrong magnetic order, or give one to a crystal that really has none."], "caution": "The crystal's structure or ground state is in some doubt; see the notes after the results.", "structure": {"cell": {"a": 5.138, "c": 9.971}, "sites": [["Bi", "2b", 0, 0, 0], ["Mn", "2c", "1/3", "2/3", 0.25], ["Sb", "2d", "2/3", "1/3", 0.25], ["O", "12i", 0.0112, 0.3765, 0.1426]], "relaxed_in": "r²SCAN+U (U = 1.7 eV on Mn)", "starting_structure": "a guess, made by putting other elements into another crystal's structure, and relaxing or resizing it with learned potentials"}, "values": {"band_gap_eV": 2.43, "gap_type": "indirect", "least_direct_gap_eV": 2.59, "band_gap_with_spin_orbit_eV": 2.27, "sizes_of_the_largest_moments_within_atomic_spheres_μB": {"Mn": 2.65}}, "ground_state": {"method": "r²SCAN+U", "program": "dft", "energy_above_hull_meV_per_atom": 0, "band_gap_eV": 1.65, "band_gap_with_spin_orbit_eV": 1.5, "magnetic_order": "antiferromagnetic"}, "notes_on_the_results": {"notes": ["The gap with spin–orbit coupling is HSE06's, less the 0.16 eV that the coupling takes from the gap in r²SCAN+U on this structure.", "The remaining notes are on the crystal's structure and ground state.", "The ground state's band edges weren't searched for again with spin–orbit coupling, so its gap with that may be too wide."]}, "run_times": {"this_property": ["HSE06 single point with band energies (36 atoms, 16 k-points, bands at 7 k-points, spin-polarised): 1.9 min on 16 vCPUs (AMD EPYC)."]}}